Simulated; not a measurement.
{"what": "The passage of one Re atom through graphene with a four-atom hole (one C and its three neighbours) whose 6 rim atoms each carry one H.", "series": ["Metals through graphene with a four-atom hole (one C and its three neighbours) whose 6 rim atoms each carry one H (the metal changes)", "Re through openings in graphene (the opening changes)"], "method": "Plane-wave PAW DFT in our DFT code, with a smooth cutoff about 510 eV, Gaussian smearing of 0.05 eV, a dipole correction and a search for lower electronic states at each minimum and top. Structures, and every value that names no other method, are from r²SCAN+rVV10 on a shifted 2×2 k-mesh, at its own lattice constant. The values of HSE06+rVV10, rev-vdW-DF2, RPBE are single points at those structures, and not their own minima or saddles. HSE06's rVV10 has our DFT code's own fitted damping. RPBE has no dispersion. Each value under energies includes the change that r²SCAN+rVV10 gave on a shifted 4×4 k-mesh. The periodic cell is neutral, with one guest, and the sheet free-standing, with no substrate, metal film or field. Energies are static, with no zero-point or thermal terms, and with collinear spin and no spin–orbit coupling.", "search": "The learned potential PET-MAD-S 1.6 proposed the structures: it dropped the atom on up to ten spots of each face (or of one, where they're alike) and put it at 16 random places in the sheet, all within 3.0 Å of the defect's middle, and relaxed 1 way through, of which 1 had its minima relaxed in DFT. The minima and tops given here were then relaxed in r²SCAN+rVV10, with every atom free and the cell fixed, the tops by a climbing elastic band. The atom was also dropped into the widest channel in r²SCAN+rVV10 itself. The path is the lowest over all those hops, which may be joined through copies by symmetry. Hops that looked far lower than the highest weren't climbed. No path was tried on which the atom stays behind in place of one of the sheet's, so a lower route may exist.", "lab_check": "The barriers are unchecked, as we found no measured one for a metal's passage through a known opening. Against related measurements, mostly on supported sheets or bulk crystals, r²SCAN+rVV10 missed two of our marks. Taking a top under the free atom's energy plus 0.3 eV as passable, it gave 4 of 5 reported outcomes (3 of them inferred with DFT's help), but not the only one that was blocked, Au at bilayer silica. For K on graphene it gave a binding 46% (0.46 eV) stronger, and a height just over 7% lower, than those on graphite, against marks of 25% and 7%. It met our marks on 6 bond lengths in graphene's holes (1.2% off on average; 4 are EXAFS fits of N-doped carbon powders) and on adatoms' sites and magnetism (5 of 6 right, but not Co's site).", "known_errors": "The search can miss a lower path or minimum. A second one, with other random starts and twice the effort, moved 5 of 58 random cases' barriers by over 0.1 eV: one down by 0.4 eV (53%), and four up by 8 to 14%. Another learned potential led DFT to a barrier over 0.1 eV lower in 2 of 27 (by 4 to 5%), and to such a deeper minimum in 1 of 28 (by 7% of its binding). Cells about twice as large moved 10 barriers by 0.05 eV on average (1.5% of their mean, but 45% of the smallest), and their binding energies by up to 7%, though the cases that depend most on the k-mesh weren't among them. In 4 cases VASP, on the same structures, differed by up to 0.02 eV in the barrier (at most 8%) and up to 0.13 eV in the binding energy (29% of that one).", "definitions": "A minimum counts if the guest has pulled none of the sheet's atoms from its place and lies within 3.8 Å of the defect's axis, or else only where no other was found. A landing is the lowest such one that an atom dropped from that side relaxed into, which can lie within the sheet, or at which the proposed paths stopped at over 0.5 Å from the middle on that side, if the way from there has the same top. A barrier is the path's top over that landing, so it leaves out the energy to get away again afterwards. The binding energy is the free atom's and the empty sheet's, less that of the deepest minimum that counts, which needn't lie on the path. A height is over the sheet's middle plane, as that lies about the atom. The solid metal is hcp Re.", "empty_sheet": {"cell": "C68H6", "unstrained_lattice_constant_A": 2.455, "faces_are_alike": true, "widest_straight_channel_radius_to_the_nuclei_A": 1.66, "buckling_A": 1.85, "cell_moment_muB": {"r²SCAN+rVV10": 2.0, "HSE06+rVV10": 2.0, "rev-vdW-DF2": 2.0, "RPBE": 2.0}, "work_function_of_the_upper_face_eV": 4.23, "about": "This is the lowest form that was found from starts near the plain cut. One whose atoms have hopped to other sites could be lower.", "largest_move_as_the_opening_relaxed_A": 1.59}, "free_atom_moment_muB": {"r²SCAN+rVV10": 5.0, "HSE06+rVV10": 5.0, "rev-vdW-DF2": 5.0, "RPBE": 5.0}, "outcome": "A trap lies on the path, out of which the atom has to climb about 2.2 eV in r²SCAN+rVV10, more than the barrier from above. In r²SCAN+rVV10 the cell's moment is 3 μB at the upper landing and 1 at the top, so the barrier assumes that the spin changes freely on the way. In r²SCAN+rVV10 the opening holds the atom 1.7 eV more tightly than the perfect sheet does, so getting away costs more than passing.", "energies": {"barrier_from_above_eV": {"r²SCAN+rVV10": 0.44, "HSE06+rVV10": 0.73, "rev-vdW-DF2": 0.36, "RPBE": 0.57}, "binding_energy_eV": {"r²SCAN+rVV10": 1.88, "HSE06+rVV10": 1.74, "rev-vdW-DF2": 2.12, "RPBE": 1.28}, "top_over_the_free_atom_eV": {"r²SCAN+rVV10": -1.44, "HSE06+rVV10": -1.01, "rev-vdW-DF2": -1.75, "RPBE": -0.7}, "deepest_minimum_over_the_solid_metal_eV": {"r²SCAN+rVV10": 6.07}, "top_over_the_solid_metal_eV": {"r²SCAN+rVV10": 6.52}, "deepest_minimum_over_an_adatom_on_the_perfect_sheet_eV": {"r²SCAN+rVV10": -1.72, "HSE06+rVV10": -1.73, "rev-vdW-DF2": -2.07, "RPBE": -1.83}, "top_over_an_adatom_on_the_perfect_sheet_eV": {"r²SCAN+rVV10": -1.28, "HSE06+rVV10": -1.01, "rev-vdW-DF2": -1.71, "RPBE": -1.25}}, "agreement": {"barrier_from_above": "The 4 functionals span 0.37 eV (84% of r²SCAN+rVV10's value), and agree on the sign.", "binding_energy": "The 4 functionals span 0.84 eV (45% of r²SCAN+rVV10's value), and agree on the sign.", "top_over_the_free_atom": "The 4 functionals span 1.05 eV (73% of r²SCAN+rVV10's value), and agree on the sign."}, "landing_from_above": {"height_A": 1.32, "nearest_neighbours_A": {"C": [2.05, 2.05, 2.2, 2.2, 2.4]}, "guest_hirshfeld_moment_muB": 1.88, "guest_bader_charge_e": 0.65, "largest_move_of_a_sheet_atom_A": 1.99, "cell_moment_muB": {"r²SCAN+rVV10": 3.0, "HSE06+rVV10": 3.0, "rev-vdW-DF2": 3.0, "RPBE": 3.0}, "work_function_of_the_upper_face_eV": 4.14}, "top_of_the_path": {"height_A": -0.1, "nearest_neighbours_A": {"H": [1.63, 1.71], "C": [1.93, 2.16, 2.32]}, "guest_hirshfeld_moment_muB": 1.31, "guest_bader_charge_e": 1.11, "sheet_bonds_opened": ["C–H from 1.08 to 2.73 Å"], "largest_move_of_a_sheet_atom_A": 2.33, "cell_moment_muB": {"r²SCAN+rVV10": 1.0, "HSE06+rVV10": 1.0, "rev-vdW-DF2": 0.99, "RPBE": 1.0}, "work_function_of_the_upper_face_eV": 4.22, "energy_of_bending_the_sheet_alone_eV": 7.6}, "lower_minimum_with_an_atom_of_the_sheet_out_of_its_place": {"under_the_deepest_that_counts_eV": 1.71, "height_A": -1.42, "from_the_axis_A": 1.59, "nearest_neighbours_A": {"H": [1.64, 1.7], "C": [1.91, 1.91]}, "sheet_bonds_opened": ["C–H from 1.08 to 3.05 Å", "C–H from 1.08 to 2.89 Å"]}, "path": {"about": "From above to below, in r²SCAN+rVV10, without the finer mesh. Energies count from the landing from above, and the images' include the smearing's entropy.", "steps": [{"minimum_eV": 0.0, "height_A": 1.32, "nearest_neighbours_A": {"C": [2.05, 2.05, 2.2, 2.2, 2.4]}}, {"hop": "climbed", "top_eV": 0.45, "images_height_A": [1.32, 1.04, 0.06, -0.07, -0.4, -0.72, -0.62, -0.4, -0.01], "images_eV": [0.0, 0.1, 0.45, -0.4, -0.4, -0.94, -0.73, -0.41, -0.41], "images_cell_moment_muB": [3.0, 3.0, 3.0, 3.0, 3.0, 1.0, 3.0, 3.0, 3.0], "its_dips_relaxed": [{"minimum_eV": -1.03, "height_A": -0.92, "nearest_neighbours_A": {"H": [1.62, 1.62], "C": [1.95, 1.95]}}]}, {"minimum_eV": -0.41, "height_A": -0.01, "nearest_neighbours_A": {"H": [1.63], "C": [1.94, 2.01]}}, {"hop": "climbed", "top_eV": -0.26, "images_height_A": [-0.01, -0.25, -0.85, -1.17, -1.42], "images_eV": [-0.41, -0.26, -0.82, -1.3, -1.71], "images_cell_moment_muB": [3.0, 3.0, 1.0, 1.0, 1.0]}, {"minimum_eV": -1.71, "height_A": -1.42, "nearest_neighbours_A": {"H": [1.64, 1.7], "C": [1.91, 1.91]}}, {"hop": "climbed", "top_eV": 0.43, "images_height_A": [-1.42, -1.29, -0.88, -0.38, 0.09, 0.05, -0.03], "images_eV": [-1.71, -1.51, -0.67, -0.12, 0.43, -0.07, -0.55], "images_cell_moment_muB": [1.0, 1.0, 1.0, 1.0, 1.0, 1.0, 1.0]}, {"minimum_eV": -0.55, "height_A": -0.03, "nearest_neighbours_A": {"H": [1.66, 1.66], "C": [1.91, 1.92, 2.26]}}, {"hop": "climbed", "top_eV": 0.47, "images_height_A": [-0.03, -0.01, -0.1, -0.02, -0.04, 0.01], "images_eV": [-0.55, -0.12, 0.47, -0.1, -0.3, -0.37], "images_cell_moment_muB": [1.0, 1.0, 1.0, 1.0, 3.0, 3.0]}, {"minimum_eV": -0.41, "height_A": 0.01, "nearest_neighbours_A": {"H": [1.63], "C": [1.94, 2.01]}}, {"hop": "a copy of another by symmetry", "top_eV": 0.45, "images_height_A": [0.01, 0.4, 0.62, 0.72, 0.4, 0.07, -0.06, -1.04, -1.32], "images_eV": [-0.41, -0.41, -0.73, -0.94, -0.4, -0.4, 0.45, 0.1, 0.0], "images_cell_moment_muB": [3.0, 3.0, 3.0, 1.0, 3.0, 3.0, 3.0, 3.0, 3.0], "its_dips_relaxed": [{"minimum_eV": -1.03, "height_A": 0.92, "nearest_neighbours_A": {"H": [1.62, 1.62], "C": [1.95, 1.95]}}]}, {"minimum_eV": 0.0, "height_A": -1.32, "nearest_neighbours_A": {"C": [2.05, 2.05, 2.2, 2.2, 2.4]}}], "crosses_this_far_from_the_axis_A": 0.8, "higher_paths_tops_eV": [0.51]}, "structures": {"about": "Cartesian positions in Å, from r²SCAN+rVV10, of the guest and of 24 of the sheet's atoms about its way.", "cell": [[14.728, 0.0, 0.0], [-7.364, 12.755, 0.0], [0.0, 0.0, 14.0]], "empty": ["C -1.37 2.21 0.92", "C -1.26 3.55 0.54", "C 1.23 -2.29 -0.92", "C 2.45 -2.87 -0.54", "C 2.52 0.05 -0.02", "C 3.68 -0.70 -0.20", "C 1.30 2.16 0.02", "C 2.51 1.45 0.00", "C -0.01 4.25 0.35", "C 1.24 3.54 0.20", "C 3.73 2.15 0.00", "C -3.67 -0.69 0.25", "C -2.43 -2.83 -0.25", "C -2.55 0.05 0.67", "C -3.72 2.15 0.33", "C -2.54 1.46 0.68", "C -1.23 -2.23 -0.67", "C -0.01 -2.93 -0.68", "H -1.23 -1.19 -0.97", "H -1.65 -0.47 0.97", "H -0.54 1.70 1.38", "H 0.41 1.59 -0.18", "H 1.58 -0.44 0.17", "H 1.20 -1.31 -1.38"], "landing_from_above": ["Re 1.96 -1.13 0.75", "C -1.31 2.18 0.75", "C -1.24 3.53 0.41", "C 1.18 -2.21 -0.81", "C 2.46 -2.87 -0.51", "C 2.50 0.08 -0.81", "C 3.71 -0.69 -0.51", "C 1.31 2.21 -0.44", "C 2.50 1.50 -0.45", "C 0.00 4.24 0.20", "C 1.24 3.55 -0.03", "C 3.70 2.15 -0.12", "C -3.68 -0.69 0.40", "C -2.46 -2.84 -0.03", "C -2.54 0.05 0.75", "C -3.72 2.15 0.41", "C -2.51 1.45 0.67", "C -1.26 -2.24 -0.45", "C -0.05 -2.92 -0.45", "H -1.26 -1.21 -0.78", "H -1.63 -0.46 1.04", "H -0.42 1.64 1.04", "H 0.42 1.70 -0.78", "H 1.98 -0.11 -1.75", "H 1.09 -1.65 -1.75"], "top_of_the_path": ["Re 0.20 0.64 0.02", "C -1.25 2.12 0.66", "C -1.21 3.56 0.40", "C 1.21 -2.32 -0.94", "C 2.44 -2.87 -0.56", "C 2.44 0.16 -0.26", "C 3.61 -0.65 -0.32", "C 1.34 2.19 0.10", "C 2.59 1.53 -0.02", "C 0.00 4.27 0.31", "C 1.25 3.58 0.25", "C 3.78 2.20 0.08", "C -3.69 -0.70 0.15", "C -2.44 -2.83 -0.27", "C -2.56 0.04 0.55", "C -3.70 2.14 0.23", "C -2.52 1.42 0.52", "C -1.24 -2.26 -0.73", "C -0.01 -2.94 -0.68", "H -1.25 -1.24 -1.13", "H -1.70 -0.52 0.95", "H -0.74 1.86 1.62", "H 0.70 -0.14 1.36", "H 1.31 0.25 -1.21", "H 1.18 -1.38 -1.46"]}, "run_times": ["relaxation with r²SCAN+rVV10 in our DFT code (2 atoms): 4 s on 8 vCPUs (AMD EPYC).", "starting structures, relaxed by the learned potential PET-MAD-S 1.6 (74 atoms): 132 s on 4 vCPUs (AMD EPYC).", "r²SCAN+rVV10 relaxations in our DFT code, with searches for lower electronic states, 20 runs (74 to 75 atoms): 237 to 3,352 s each on 16 vCPUs (AMD EPYC, Intel Xeon).", "a search for resting places and paths, by the learned potential PET-MAD-S 1.6 (75 atoms): 2,755 s on 8 vCPUs (Intel Xeon).", "r²SCAN+rVV10 climbing elastic band in our DFT code, with a search for lower electronic states at its top, 5 runs (75 atoms): 953 to 4,651 s each on 16 vCPUs (AMD EPYC, Intel Xeon).", "single points in our DFT code, with searches for lower electronic states, by r²SCAN+rVV10, rev-vdW-DF2, RPBE, 4 runs (1 to 75 atoms): 37 to 522 s each on 16 vCPUs (AMD EPYC, Intel Xeon).", "HSE06+rVV10 single point in our DFT code, started from r²SCAN+rVV10's, with searches for lower electronic states, 2 runs (75 atoms): 34 to 48 s each on one H100.", "single points in our DFT code, with searches for lower electronic states, by r²SCAN+rVV10 (74 atoms): 255 s on 16 vCPUs (AMD EPYC).", "HSE06+rVV10 single point in our DFT code, started from r²SCAN+rVV10's, with searches for lower electronic states, 2 runs (1 to 74 atoms): 15 to 47 s each on one H200.", "r²SCAN+rVV10 relaxation of the solid metal in our DFT code (2 atoms): 11 s on 8 vCPUs (AMD EPYC)."]}